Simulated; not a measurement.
{"formula": "EuAsO2I", "space_group": "P2_1/m", "property": "electric field gradients and quadrupole couplings", "method": {"name": "r²SCAN", "program": "dft", "known_error": "In our tests on 74 crystals, none a known magnet or with a U, 83 quadrupole couplings lay typically 10% from the measured ones, but small ones can be far off, and in four salts with nearly degenerate d orbitals Fe's Mössbauer splittings were mostly 1.6 to 3 times too large."}, "notes": ["The gradients are for atoms at rest. Vzz is the tensor's principal value of largest size. A coupling is the size of eQVzz/h, for the isotope's tabulated quadrupole moment Q (Stone, IAEA, INDC(NDS)-0833, 2021). A site's number counts its element's sites in the structure's order.", "Spin–orbit coupling is left out, which can move the gradients at and beside Eu and I. In our tests it moved some heavy elements' by next to nothing, and Bi's in Bi₂Se₃ by over half.", "We haven't compared a gradient at Eu with measurement, so the known error doesn't cover it.", "The gradients are those of the magnetic state, whose order, uneven filling of the orbitals or slight distortion can give a site a gradient or an asymmetry that the structure's symmetry forbids. Where it makes a site's atoms differ, the largest is given. An NQR line leaves out the hyperfine field of that order, which would split it.", "The remaining notes are on the crystal's structure and ground state.", "r²SCAN can make the volume of a compound of divalent Eu 5% too small.", "r²SCAN puts europium's filled 4f states too high, so the real gap may be much wider than r²SCAN's.", "The ground state's two gaps alone don't show whether spin–orbit coupling has inverted the bands.", "With spin–orbit coupling a gap in r²SCAN is usually too narrow, unless the bands are inverted, so it needn't be nearer the real one than the gap without.", "r²SCAN can choose the wrong magnetic order, or give one to a crystal that really has none."], "caution": "Some of these results are doubtful; see the notes after them.", "values": {"sites": {"Eu": {"Vzz_1e21_V_per_m2": 9.89, "asymmetry": 0.8, "isotope": "151Eu", "quadrupole_coupling_size_MHz": 216, "highest_NQR_line_MHz": 59.1}, "As": {"Vzz_1e21_V_per_m2": -27.4, "asymmetry": 0.96, "isotope": "75As", "quadrupole_coupling_size_MHz": 206, "highest_NQR_line_MHz": 118}, "O1": {"Vzz_1e21_V_per_m2": -7.92, "asymmetry": 0.59, "isotope": "17O", "quadrupole_coupling_size_MHz": 4.91, "highest_NQR_line_MHz": 1.39}, "O2": {"Vzz_1e21_V_per_m2": 8.93, "asymmetry": 0.14, "isotope": "17O", "quadrupole_coupling_size_MHz": 5.53, "highest_NQR_line_MHz": 1.65}, "I": {"Vzz_1e21_V_per_m2": 10.8, "asymmetry": 0.26, "Vzz_axis": "at 32° to its shortest bond (to Eu)", "isotope": "127I", "quadrupole_coupling_size_MHz": 180, "highest_NQR_line_MHz": 53.4}}}, "structure": {"cell": {"a": 7.212, "b": 4.218, "c": 7.509, "beta": 103.45}, "sites": [["Eu", "2e", 0.0783, 0.25, 0.3169], ["As", "2e", 0.5883, 0.25, 0.3838], ["O", "2e", 0.4323, 0.25, 0.5454], ["O", "2e", 0.8254, 0.25, 0.5161], ["I", "2e", 0.2287, 0.25, 0.9341]], "relaxed_in": "r²SCAN", "starting_structure": "a calculated one from the Open Quantum Materials Database"}, "ground_state": {"method": "r²SCAN", "program": "dft", "energy_above_hull_meV_per_atom": 85, "magnetic_order": "ferromagnetic", "kind_of_order_is_decided_in_this_method": false}, "notes_on_the_results": {"notes": ["By Löwdin's projections, I's p orbital along the axis of Vzz holds 1.73 electrons, and the two across it 1.80 each on average. These counts move charge from anions to cations, so they compare only between sites with like neighbours, and to about 0.03 electron. In our tests an imbalance of under 0.2 electron followed the gradient poorly.", "Where the asymmetry is near 1, Vzz's sign and axis say little.", "The remaining notes are on the crystal's structure and ground state.", "The magnetic order is undecided, since the lowest states are too close to rank with confidence."]}, "run_times": {"this_property": ["r²SCAN single point with electric field gradients (10 atoms, 200 k-points, spin-polarised): 36 s on 16 vCPUs (Intel Xeon).", "r²SCAN single point (10 atoms, 200 k-points, spin-polarised): 14 s on 16 vCPUs (AMD EPYC).", "Together these used 13 vCPU-minutes."]}}